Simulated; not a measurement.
{"series": "The hop of an interstitial Pt in crystals with a gap, at the charge +1", "what_changes": "the host", "about": "These values are gathered from the members' own records, and the series may have further members that aren't given here. A pair of members is compared in the methods that have both. The methods disagree on it if two put it in opposite orders, each by more than any stated margin, and it's otherwise too close to tell if one is within that margin. Signs are counted likewise. A percentage is null where the mean size is within the margin. Agreement between methods doesn't show that they're right.", "quantities": [{"quantity": "the migration volume, in Å³", "methods_and_checks": ["Plane-wave PAW DFT, from supercells' stresses, with each method on its own lattice. This kind missed its check against measurements. The main methods missed five measured migration volumes, all small, by 93% of their mean size on average. Only one was in a host with a gap, germanium, where r²SCAN has the right sign but over twice the size. No saddle's anisotropy was checked. A migration volume can depend on the supercell's size, mostly in oxides and Ge. In r²SCAN a larger supercell changed 13 of 77 migration volumes by over 10% and 0.5 Å³, with a median of 19% among those. Ten of them were among the 32 in oxides, and two among the five in Ge."], "members": [{"member": "wurtzite ZnO"}, {"member": "zinc-blende InP", "r²SCAN": -2.2, "HSE06": -2.5, "DD-r²SCAN": -2.4}]}]}